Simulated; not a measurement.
{"formula": "CsCaTiBr6", "space_group": "C2", "property": "band gap", "method": {"name": "HSE06, without phonons or spin–orbit coupling", "program": "dft", "known_error": "In our tests on 44 magnetic insulators of 3d metals, HSE06 missed the measured gap, mostly an edge of absorption, by 0.7 eV on average, and was usually too wide."}, "notes": ["Excitations within a partly filled d shell can absorb light far below this gap.", "Coordinates of k are in the reciprocal axes of the conventional cell.", "The remaining notes are on the crystal's structure and ground state.", "The crystal's structure is within 0.1 Å of space group P312.", "r²SCAN+U+rVV10 can choose the wrong magnetic order, or give one to a crystal that really has none.", "A U can give moments to a compound with one d electron that really has none, as it does the metal SrVO₃, and VO₂, whose ions really pair.", "With a U, an order of the d orbitals can distort a crystal far more than it really does."], "caution": "The crystal's structure or ground state is in some doubt; see the notes after the results.", "values": {"band_gap_eV": 2.66, "gap_type": "direct", "valence_top_at": "zone-boundary point k = (0, 1, 0)", "conduction_bottom_at": "zone-boundary point k = (0, 1, 0)", "least_direct_gap_eV": 2.66, "sizes_of_the_largest_moments_within_atomic_spheres_μB": {"Ti": 0.87}}, "structure": {"cell": {"a": 7.116, "b": 12.206, "c": 7.987, "beta": 90.39}, "sites": [["Cs", "2a", 0, 0, 0], ["Ca", "2b", 0, 0.6682, 0.5], ["Ti", "2b", 0, 0.3324, 0.5], ["Br", "4c", 0.1369, 0.4863, 0.6924], ["Br", "4c", 0.1623, 0.1903, 0.6933], ["Br", "4c", 0.2033, 0.8263, 0.6932]], "relaxed_in": "r²SCAN+U+rVV10 (U = 1.4 eV on Ti)", "starting_structure": "a calculated one from the Alexandria database"}, "ground_state": {"method": "r²SCAN+U+rVV10", "program": "dft", "energy_above_hull_meV_per_atom": 55, "band_gap_eV": 1.72, "magnetic_order": "ferromagnetic", "kind_of_order_is_decided_in_this_method": false}, "notes_on_the_results": {"notes": ["Both edges belong to the majority spin.", "The remaining notes are on the crystal's structure and ground state.", "The crystal's relaxation began in space group P312 with 9 atoms in the primitive cell, and didn't keep that symmetry.", "The magnetic order is undecided, since the lowest states are too close to rank with confidence. The spins lie 7.1 Å or more apart and hardly couple, so they would be paramagnetic at all but the lowest temperatures."]}, "run_times": {"this_property": ["HSE06 single point with band energies (9 atoms, 3×3×3 k-mesh, bands at 5 k-points, spin-polarised): 67 s on 16 vCPUs (Intel Xeon)."]}}